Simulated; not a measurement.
{"formula": "La2PoO2", "space_group": "I4/mmm", "property": "effective masses", "method": {"name": "r²SCAN without spin–orbit coupling or phonons, as the bare bands' conductivity masses, averaged over each edge's carriers at 300 K", "program": "The DFT code and BoltzTraP2 26.3.1", "known_error": "Without spin–orbit coupling, masses in compounds of Tl, Pb, Bi, Po or At can be far off, and in our tests on two lead chalcogenides were about four times the measured ones or more."}, "notes": ["A carrier's mass is the harmonic mean over directions.", "The distance to the next band is the least at one k-point, among the states within 0.1 eV of the edge.", "Spin–orbit coupling on its heavy atoms can change the masses markedly.", "Coordinates of k are in the reciprocal axes of the conventional cell.", "The remaining notes are on the crystal's structure and ground state.", "Nearly all the compounds of Po from which the hull is built are copies of like elements' compounds, so a missing competing phase is likelier than usual.", "Without spin–orbit coupling, the gap in r²SCAN of a compound of Pb, Bi or Po can be far wider than the real one, as it is in PbTe and Bi₂Te₃.", "With spin–orbit coupling a gap in r²SCAN is usually too narrow, so it needn't be nearer the real one than the gap without."], "caution": "Some of these results are doubtful; see the notes after them.", "values": {"electron_mass_mₑ": 1.7, "electron_masses_by_direction_mₑ": {"in the ab plane": 1.8, "along c": 1.5}, "electron_density_of_states_mass_mₑ": 4.3, "effective_density_of_conduction_states_at_300_K_per_cm3": 2.2e+20, "conduction_bottom_at": "near k = (0.4, 0.4, 1)", "distance_to_the_next_conduction_band_eV": 0.23, "hole_mass_mₑ": 0.5, "hole_masses_by_direction_mₑ": {"in the ab plane": 0.35, "along c": 2.7}, "hole_density_of_states_mass_mₑ": 2.9, "effective_density_of_valence_states_at_300_K_per_cm3": 1.2e+20, "valence_top_at": "near k = (0.33, 0, 0)", "distance_to_the_next_valence_band_eV": 0.31}, "structure": {"cell": {"a": 4.171, "c": 13.321}, "sites": [["La", "4e", 0, 0, 0.3384], ["Po", "2a", 0, 0, 0], ["O", "4d", 0, 0.5, 0.25]], "relaxed_in": "r²SCAN", "starting_structure": "a guess, made by putting other elements into another crystal's structure, with its cell estimated from like compounds, by learned potentials and a fit to DFT's volumes"}, "ground_state": {"method": "r²SCAN", "program": "dft", "energy_above_hull_meV_per_atom": 0, "magnetic_order": "none"}, "notes_on_the_results": {"notes": ["HSE06 puts the conduction bottom at zone-boundary point k = (0, 0, 1), so the electrons' masses may differ from these.", "With spin–orbit coupling the valence top is at Γ, so the holes' masses may differ from these."]}, "run_times": {"this_property": ["r²SCAN single point with band energies, 7 runs (5 atoms, 72 k-points): from 4 s (bands at 2 k-points) to 21 s (bands at 320 k-points) on 4 vCPUs (Intel Xeon), summing to 94 s.", "BoltzTraP2, band interpolation and Boltzmann transport (5 atoms, 4 bands, 795 irreducible k-points): 27 s on 4 vCPUs (AMD EPYC).", "Together these used 8.1 vCPU-minutes."]}}